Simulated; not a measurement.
{"formula": "LaPt2Cu3", "space_group": "Cmmm", "property": "surface energy and work function", "of": {"face": "(0 1 0)", "terminations": ["LaCu, with Cu at 1.38 Å beneath it as cut", "Cu, with 2 Pt at 0.82 Å beneath it as cut"]}, "method": {"name": "r²SCAN on a slab", "program": "dft", "known_error": "In our r²SCAN tests, work functions were 0.2 eV too low on average and up to 0.7 (37 faces of 16 crystals), and five elements' mean surface energies within 21% of measurement; compounds' are untested."}, "notes": ["The surface stress is rough: in our test on one face of a metal, it went from 0.8 to 1.9 N/m with the mesh and the thickness.", "The slab's two sides differ, so its energy and stress are their means, and any pair of numbers is in the order of the terminations.", "The slab is bare and stoichiometric. A learned potential (PET-OMat) chose its cut and starting positions, from which r²SCAN relaxed it, with its middle held. A reconstruction may have been missed, and no other thickness was tried.", "The values leave out spin–orbit coupling."], "structure": {"cell": {"a": 5.553, "b": 8.772, "c": 4.068}, "sites": [["La", "2a", 0, 0, 0], ["Pt", "4f", 0.25, 0.25, 0.5], ["Cu", "2c", 0.5, 0, 0.5], ["Cu", "4i", 0, 0.3433, 0]], "relaxed_in": "r²SCAN", "starting_structure": "a guess, made by putting other elements into another crystal's structure, and relaxing or resizing it with learned potentials", "slab": {"atoms": 24, "thickness_A": 17.5, "surface_cell": {"a": 4.07, "b": 5.55, "gamma": 90.0}}}, "values": {"mean_surface_energy_J_per_m2": 1.63, "work_function_eV": [3.26, 4.73], "mean_tensile_surface_stress_averaged_over_directions_N_per_m": 1.3, "outer_atoms_move_out_from_slab_middle_A": [{"La": -0.19, "Cu": 0.04}, {"Cu": -0.1}]}, "ground_state": {"method": "r²SCAN", "program": "dft", "energy_above_hull_meV_per_atom": 0, "magnetic_order": "none"}, "notes_on_the_results": {"notes": ["The cut breaks 17.7 La–Pt (3.30 Å), 13.3 Cu–Cu (2.45 to 2.75 Å), 13.3 La–Cu (3.01 to 3.10 Å) and 8.9 Pt–Cu (2.60 Å) bonds per nm², for the two new faces together.", "Another cut of this face gives 1.58 J/m²."]}, "run_times": {"this_property": ["The learned potential PET-OMat, first guess at the structure, which DFT may not use (6 atoms): 13 s on 4 vCPUs (AMD EPYC).", "The learned potential PET-OMat, screening and relaxations of candidate slabs, 4 runs (at most 112 atoms): from 42 s (1 face) to 1.9 min (12 faces) on 16 vCPUs, summing to 4.3 min.", "r²SCAN relaxation in a fixed cell, 5 runs (cell with vacuum): from 33 s (24 atoms, 49 k-points, 4 steps) to 4.2 min (48 atoms, 28 k-points, 5 steps) on 16 vCPUs (Intel Xeon), summing to 9.2 min.", "r²SCAN single point, 9 runs: from 24 s (6 atoms, 2,156 k-points) to 4.8 min (48 atoms, 66 k-points, cell with vacuum) on 16 vCPUs (Intel Xeon), summing to 13 min.", "r²SCAN single point (6 atoms, 1,936 k-points): 25 s on 4 vCPUs (Intel Xeon).", "Together these used 7.1 vCPU-hours.", "These runs were for 5 cuts of its faces together."]}}